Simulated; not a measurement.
{"formula": "Ca2CuNSe", "space_group": "P4/mmm", "property": "effective masses", "method": {"name": "r²SCAN without spin–orbit coupling or phonons, as the bare bands' conductivity masses, averaged over each edge's carriers at 300 K", "program": "The DFT code and BoltzTraP2 26.3.1"}, "notes": ["A carrier's mass is the harmonic mean over directions.", "The distance to the next band is the least at one k-point, among the states within 0.1 eV of the edge.", "Spin–orbit coupling splits a degenerate valence top, and can make the holes' density-of-states mass lighter.", "The remaining notes are on the crystal's structure and ground state.", "r²SCAN puts Cu's and Ag's filled d levels too high, so such a compound's gap is typically 0.6 to 1.1 eV too narrow, and can close."], "caution": "Some of these results are doubtful; see the notes after them.", "values": {"electron_mass_mₑ": 0.41, "electron_masses_by_direction_mₑ": {"in the ab plane": 0.82, "along c": 0.21}, "electron_density_of_states_mass_mₑ": 0.49, "effective_density_of_conduction_states_at_300_K_per_cm3": 8.7e+18, "conduction_bottom_at": "Γ", "distance_to_the_next_conduction_band_eV": 1.27, "hole_mass_mₑ": 0.96, "hole_masses_by_direction_mₑ": {"in the ab plane": 1.5, "along c": 0.57}, "hole_density_of_states_mass_mₑ": 2.0, "effective_density_of_valence_states_at_300_K_per_cm3": 7e+19, "valence_top_at": "Z", "distance_to_the_next_valence_band_eV": 0.0}, "structure": {"cell": {"a": 4.934, "c": 3.751}, "sites": [["Ca", "2e", 0, 0.5, 0.5], ["Cu", "1a", 0, 0, 0], ["N", "1b", 0, 0, 0.5], ["Se", "1c", 0.5, 0.5, 0]], "relaxed_in": "r²SCAN", "starting_structure": "a calculated one from the Alexandria database"}, "ground_state": {"method": "r²SCAN", "program": "dft", "energy_above_hull_meV_per_atom": 83, "magnetic_order": "none"}, "notes_on_the_results": {"notes": ["Two bands meet at the valence top, to within 5 meV.", "The gap of these bands, 0.48 eV, is well under HSE06's with spin–orbit coupling, 1.43, so a light band's mass is probably too light."], "on_the_method": {"known_error": "These bands' gap is far from HSE06's, which our tests don't cover, and a light band's mass can then be off by a factor of two or more."}}, "run_times": {"this_property": ["r²SCAN single point with band energies, 6 runs (5 atoms, 250 k-points): from 10 s (bands at 70 k-points) to 18 s (bands at 245 k-points) on 4 vCPUs (AMD EPYC), summing to 77 s.", "BoltzTraP2, band interpolation and Boltzmann transport (5 atoms, 3 bands, 505 irreducible k-points): 33 s on 4 vCPUs (AMD EPYC).", "Together these used 7.3 vCPU-minutes."]}}